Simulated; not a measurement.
{"formula": "Sr3HoRhO6", "space_group": "R-3c", "property": "band gap", "method": {"name": "HSE06, without phonons or spin–orbit coupling", "program": "our DFT code"}, "notes": ["If this gap lies between the filled and the empty d levels of Rh, excitations within that shell can absorb light far below it.", "HSE06's band edges were sought on its k-mesh, at points where the ground state's bands lie at or near their edges, and where its own levels pointed to a narrower gap. So a place that symmetry doesn't fix is usually taken from those bands, and is only rough.", "Real 4f levels can lie within the gap, and absorb light below it.", "Coordinates of k are in the reciprocal axes of the conventional cell.", "The remaining notes are on the crystal's structure and ground state.", "Ho is calculated as trivalent, with its 4f electrons held in the core, so their moment and levels are left out. Its PAW file is pslibrary's, regenerated with an added f projector that was set by agreement with VASP."], "structure": {"cell": {"a": 9.77, "c": 11.289}, "sites": [["Sr", "18e", 0.3694, 0, 0.25], ["Ho", "6a", 0, 0, 0.25], ["Rh", "6b", 0, 0, 0], ["O", "36f", 0.022, 0.1782, 0.387]], "relaxed_in": "r²SCAN", "starting_structure": "a calculated one from the Materials Project"}, "values": {"band_gap_eV": 4.08, "gap_type": "indirect", "valence_top_at": "Γ", "conduction_bottom_at": "near k = (0.48, 0.05, 0.25)", "least_direct_gap_eV": 4.16, "least_direct_gap_at": "Γ"}, "ground_state": {"method": "r²SCAN", "program": "our DFT code", "energy_above_hull_meV_per_atom": 0, "band_gap_eV": 2.65, "magnetic_order_without_4f_moments": "none"}, "notes_on_the_results": {"on_the_method": {"known_error": "In our tests on 13 compounds of Ru, Rh or Os without moments, to which it gave under 2.3 eV, HSE06's gap was always wider than the measured one, by 0.35 eV on average."}}, "run_times": {"this_property": ["Our DFT code, HSE06 single point with band energies (22 atoms, 32 k-points, bands at 1 k-point): 59 s on 16 vCPUs (AMD EPYC)."]}}